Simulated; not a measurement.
{"formula": "BaCu4TiO(PO4)4", "space_group": "P4/nmm", "property": "relaxed structure and formation energy", "method": {"name": "r²SCAN", "program": "dft", "known_error": "On oxides and halides in our tests, it missed measured formation enthalpies by 0.07 eV per atom and volumes by 1% on average. Its competing phases and elements may have used any of our builds. Put on one zero, their energies agreed within 0.13 meV per atom in nine of ten, but about one magnetic run in fifty ended in another state."}, "notes": ["A learned potential took the relaxation's first steps, and DFT finished it. No distortion of lower symmetry was looked for, except any that an order of spins or orbitals brings, so the crystal may be unstable against one.", "The hull is built from a list of measured and predicted phases of these elements, in the same method. Most of those were relaxed by a learned potential and then loosely by DFT, which in a few left the potential's cell as it was.", "In our tests the cohesive energies of 22 transition metals missed by 0.4 eV per atom on average, and a compound carries its elements' errors in proportion.", "A label such as O1 counts that element's sites, in the structure's order.", "r²SCAN can choose the wrong magnetic order, or give one to a crystal that really has none."], "caution": "Some of these results are doubtful; see the notes after them.", "values": {"formation_energy_eV_per_atom": -2.198, "energy_above_hull_meV_per_atom": 0, "cohesive_energy_eV_per_atom": 5.31, "band_gap_eV": 1.79, "gap_is_direct": false, "least_direct_gap_eV": 1.82, "density_g_per_cm3": 4.18, "volume_Å3_per_atom": 12.28, "magnetic_order": "antiferromagnetic", "kind_of_order_is_decided_in_this_method": true, "net_moment_μB_per_formula_unit": 0.0, "dimensions_of_bonding": 3, "is_polar": false, "nearest_neighbours_Å": {"P–O": 1.53, "Ti–O": 1.7, "Cu–O": 1.93, "Ba–O": 2.82}, "neighbours": {"Ba": "8 O at 2.82 Å [distorted BaO₈ cube]", "Cu": "5 O (2 at 1.93, 2 at 1.95 and 1 at 2.59 Å)", "Ti": "5 O (1 at 1.70 and 4 at 1.96 Å) [TiO₅ square pyramid]", "P": "4 O (3 at 1.53 and 1 at 1.57 Å)", "O1": "1 Ti at 1.70 Å and 4 Cu at 2.59 Å", "O2": "1 P at 1.57 Å and 2 Cu at 1.95 Å", "O3": "1 P at 1.53 Å and 1 Ti at 1.96 Å (P–O–Ti 142°)", "O4": "1 P at 1.53 Å, 1 Cu at 1.93 Å (P–O–Cu 125°) and 1 Ba at 2.82 Å"}, "shortest_distances_of_other_pairs_Å": {"Cu–Cu": 3.16, "Cu–Ti": 3.74, "Ba–Cu": 3.87}, "lowest_mixture_of_other_formulas": [{"formula": "Cu3(PO4)2", "space_group": "P-1", "share_of_atoms": 0.481, "formation_energy_eV_per_atom": -1.667, "structure_is_from": "the Materials Project"}, {"formula": "BaTi(PO4)2", "space_group": "C2/m", "share_of_atoms": 0.444, "formation_energy_eV_per_atom": -2.97, "structure_is_from": "the Materials Project"}, {"formula": "CuO", "space_group": "C2/c", "share_of_atoms": 0.074, "formation_energy_eV_per_atom": -0.771, "structure_is_from": "the Materials Project"}], "energy_above_that_mixture_meV_per_atom": -17}, "measured": ["Measured on BaTiCu4P4O17 (P4212): volume 12.16 Å³/atom (294 K, diffraction)."], "structure": {"origin_choice": 2, "cell": {"a": 9.649, "c": 7.121}, "sites": [["Ba", "2a", 0.75, 0.25, 0], ["Cu", "8i", 0.25, 0.0187, 0.4041], ["Ti", "2c", 0.25, 0.25, 0.9824], ["P", "8j", 0.0436, 0.0436, 0.7397], ["O", "2c", 0.25, 0.25, 0.2208], ["O", "8j", 0.1068, 0.1068, 0.5552], ["O", "8j", 0.1113, 0.1113, 0.9104], ["O", "16k", 0.0777, 0.6117, 0.7417]], "relaxed_in": "r²SCAN", "before_relaxation": {"source": "a calculated one from the Open Quantum Materials Database", "space_group": "P4/nmm", "origin_choice": 2, "cell": {"a": 9.62, "c": 7.084}, "sites": [["Ba", "2a", 0.75, 0.25, 0], ["Cu", "8i", 0.25, 0.0204, 0.4014], ["Ti", "2c", 0.25, 0.25, 0.9859], ["P", "8j", 0.0438, 0.0438, 0.7411], ["O", "2c", 0.25, 0.25, 0.233], ["O", "8j", 0.1078, 0.1078, 0.5562], ["O", "8j", 0.1107, 0.1107, 0.9157], ["O", "16k", 0.0792, 0.6125, 0.7433]]}}, "notes_on_the_results": {"notes": ["Through its 8 O, Ba shares edges with 4 Cu, and corners with 8 P. Through its 5 O, Cu shares edges with 1 Ba and 2 Cu, and corners with 1 Cu (Cu–O–Cu 119°), 1 Ti and 4 P. Through its 5 O, Ti shares corners with 4 Cu and 4 P. Through its 4 O, P shares corners with 2 Ba, 4 Cu and 1 Ti.", "The formation energy is relative to bcc Ba, fcc Cu, ω-Ti (lower in r²SCAN than its usual form), black P (measured enthalpies usually start from red P or else from white P, which lies higher) and O₂ molecules.", "Another structure of this formula, a measured one (COD 4344751) in space group P42_12, lies 1 meV per atom below the crystal, which counts as a tie, and has nearly the same volume.", "The band gap is indirect, from X to R. The least direct gap lies at X.", "Without a U, the gap in r²SCAN of a compound with moments on an open d shell can be several times too narrow."]}, "run_times": {"relaxation_and_ground_state": ["The learned potential PET-MAD, first guess at the structure, which DFT may not use (54 atoms): 18 s on 4 vCPUs (Intel Xeon).", "r²SCAN single point, 40 runs (spin-polarised): from 15 s (54 atoms, 16 k-points, light settings) to 1.8 min (54 atoms, 72 k-points) on 16 vCPUs (Intel Xeon), summing to 28 min.", "r²SCAN single point (54 atoms, 16 k-points, light settings): 21 s on 4 vCPUs (Intel Xeon).", "r²SCAN relaxation, 3 runs (54 atoms, 16 k-points, spin-polarised): from 61 s (5 steps) to 72 s (6 steps) on 16 vCPUs (Intel Xeon), summing to 3.3 min.", "r²SCAN single point with band energies, 2 runs (54 atoms, 72 k-points, spin-polarised): 3.0 min (bands at 33 k-points) and 3.7 min (bands at 35 k-points) on 16 vCPUs (Intel Xeon).", "Together these used 10 vCPU-hours."]}}